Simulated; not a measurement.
{"formula": "RbLiPu2Se4", "space_group": "Cmcm", "property": "band gap", "method": {"name": "HSE06, without phonons or spin–orbit coupling", "program": "dft", "known_error": "We have no test on such magnets, and in our tests on four magnetic dioxides of actinides HSE06 missed the measured gap by 0.3 eV on average."}, "notes": ["Whether the gap is direct is judged in the zone of the magnetic cell, which is twice as large as the crystal's primitive cell and folds its bands.", "Spin–orbit coupling, which is left out, splits a partly filled f shell, and may change this gap markedly.", "The remaining notes are on the crystal's structure and ground state.", "A partly filled 5f shell has several states in r²SCAN, and a calculation can end in one that is up to 0.1 eV per atom above the lowest, with another gap and another ranking of the magnetic orders.", "r²SCAN puts the filled 5f levels of plutonium too high and the empty ones too low, so the real gap may be much wider than r²SCAN's.", "r²SCAN+rVV10 can choose the wrong magnetic order, or give one to a crystal that really has none."], "caution": "The crystal's structure or ground state is in some doubt; see the notes after the results.", "structure": {"cell": {"a": 4.27, "b": 14.361, "c": 14.63}, "sites": [["Rb", "4c", 0, 0.1104, 0.25], ["Li", "4c", 0, 0.8364, 0.25], ["Pu", "8f", 0, 0.3682, 0.0596], ["Se", "4a", 0, 0, 0], ["Se", "4c", 0, 0.4275, 0.25], ["Se", "8f", 0, 0.2598, 0.6086]], "relaxed_in": "r²SCAN+rVV10", "starting_structure": "a calculated one from the Alexandria database"}, "values": {"band_gap_eV": 1.74, "gap_type": "direct", "least_direct_gap_eV": 1.74, "band_gap_with_spin_orbit_eV": null}, "ground_state": {"method": "r²SCAN+rVV10", "program": "dft", "energy_above_hull_meV_per_atom": 0, "band_gap_eV": 0.69, "band_gap_with_spin_orbit_eV": 0.6, "magnetic_order": "antiferromagnetic", "kind_of_order_is_decided_in_this_method": false}, "notes_on_the_results": {"notes": ["HSE06 with spin–orbit coupling isn't set up here for magnets. The change that the coupling makes in r²SCAN+rVV10 would leave a gap of 1.66 eV, but what it does to this partly filled shell there needn't hold in HSE06.", "The remaining notes are on the crystal's structure and ground state.", "The ground state's moments on plutonium are the spins alone, without the orbital moments that spin–orbit coupling brings. The real moments on plutonium, and their order, may be quite different, or they may vanish.", "The magnetic order is undecided, since the lowest states are too close to rank with confidence.", "The gap depends on the order: in r²SCAN+rVV10 and on the same k-points, another state, with a net moment of 10.0 μB per formula unit, has a gap that is 0.47 eV narrower.", "The ground state's band edges weren't searched for again with spin–orbit coupling, so its gap with that may be too wide."]}, "run_times": {"this_property": ["HSE06 single point with band energies, 2 runs (32 atoms, 10 k-points, bands at 6 k-points, spin-polarised): 44 to 84 min each on 32 vCPUs (Intel Xeon).", "PBEsol+U single point, 2 runs (32 atoms, 4 k-points, spin-polarised): 1.8 to 4.8 min each on 4 vCPUs (Intel Xeon).", "PBEsol+U search for the lowest filling of the orbitals (32 atoms, 4 k-points, spin-polarised, light settings): 5.5 min on 16 vCPUs (AMD EPYC).", "Together these used 71 vCPU-hours."]}}